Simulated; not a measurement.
{"formula": "YVO4", "space_group": "I4_1/amd", "property": "point defect", "of": {"defect": "Mo on V's site"}, "method": {"name": "HSE06 supercell at one k-point, with the atoms relaxed from where r²SCAN left them after a search in PBEsol, and corrected for its size, with r²SCAN's changes of energy in a larger supercell of 96 atoms", "program": "VASP 6.6.1, with our DFT code for the band gap and the permittivities, and pydefect 0.10.1 for the correction", "known_error": "Twenty donors' levels were 0.13 eV from measured ones on average, but the eight deeper than 0.1 eV were 0.3 off and the worst 1.2; those tests had no larger supercell and no relaxation in the hybrid."}, "notes": ["Charges from +1 to −1 were calculated, in a supercell of 48 atoms whose images lie 9.5 Å apart. There, at one mean-value k-point, away from Γ, VASP relaxed nine defect structures with PBEsol, and then, with r²SCAN, the best at each charge that the defect held. A relaxation stops, often at its first step in the second functional, once it is predicted to gain under 4 meV more in the first or 8 meV in the second, and that gain is counted. One that runs out of steps may have up to 50 meV left. The size correction (after Kumagai and Oba) uses a static permittivity of 9.3 to 14.9 by axis.", "Only the nearest neighbours are listed, so longer bonds may be left out.", "In such a compound of V, HSE06's gap may be too wide as well as too narrow, and the levels' depths err with it.", "The remaining notes are on the crystal's structure and ground state.", "In our tests on thirteen oxides of pentavalent V, the gap in r²SCAN was from 13% narrower than the measured one to 30% wider, and more often wider."], "caution": "The crystal's structure or ground state is in some doubt; see the notes after the results.", "structure": {"origin_choice": 2, "cell": {"a": 7.129, "c": 6.284}, "sites": [["Y", "4a", 0, 0.75, 0.125], ["V", "4b", 0, 0.25, 0.375], ["O", "16h", 0, 0.066, 0.2014]], "relaxed_in": "r²SCAN", "starting_structure": "a measured one from the Crystallography Open Database"}, "values": {"host_band_gap_eV": 4.57, "stable_charges": [1, 0], "further_charges_may_be_stable": true, "transition_levels": [{"charges": "+1/0", "above_valence_band_eV": 3.92, "below_conduction_band_eV": 0.65}], "capture_of_a_carrier": {"charge_before": 0, "captures": "hole", "zero_phonon_line_eV": 3.92, "relaxation_energy_eV": 1.28, "mean_phonon_energy_meV": 85, "huang_rhys_factor": 15.1, "classical_barrier_to_nonradiative_capture_eV": 1.36, "emission_peak_if_radiative_eV": 2.64, "emission_width_at_300_K_eV": 0.81}}, "ground_state": {"method": "r²SCAN", "program": "our DFT code", "energy_above_hull_meV_per_atom": 0, "magnetic_order": "none"}, "notes_on_the_results": {"notes": ["VASP then relaxed the perfect cell and two of the defect's structures in HSE06, on the same lattice. The perfect cell's atoms moved by up to 0.01 Å, which gained 0.09 eV, and the defect's structures were given the same moves beforehand. The valence-band top is the perfect cell's highest level, moved by r²SCAN's step from its k-point to the true top. The gap of 4.57 eV is HSE06's by our DFT code on r²SCAN's structure, plus the 0.08 eV by which relaxing widened it at the cell's k-point.", "With r²SCAN, VASP also relaxed the states that are stable or nearly so in a larger supercell, of 96 atoms whose images lie 11.9 Å apart, and corrected them likewise. That changed their energies by +0.08 eV at +1 and +0.03 eV at 0. HSE06 wasn't run in that cell, and its energies at those charges are given the same changes.", "As the Fermi level rises through the gap, the defect's charge goes from +1 to 0. (+1/0) lies 3.92 eV above the valence-band top and 0.65 eV below the conduction-band bottom. No negative state was found to be stable in the gap (but no starting structure put a second electron into the first one's distortion).", "Counting from the valence-band top, the study from r²SCAN's energies, in HSE06's gap of 4.49 eV on r²SCAN's structure, has (+1/0) at 3.51 eV. That study's energy at a charge of 0 isn't plain r²SCAN's, whose self-interaction tends to spread a carrier. The trapped electron's energy is taken from its orbital, as calculated in the same structure without that carrier.", "At a charge of +1, it has 4 O at 1.74 Å, where V had 4 O at 1.70 Å. At a charge of 0, with one unpaired electron and 80% of the atoms' spin on one Mo, it has 4 O at 1.81 Å, where V had 4 O at 1.70 Å.", "The defect's own relaxation in HSE06 gained 0.00 eV at +1 and 0.01 eV at 0. With self-interaction taken out, the study in r²SCAN traps an electron 0.98 eV from the conduction-band bottom, at a charge of 0. Methods can differ by half an eV or more on such a carrier, even on one structure.", "At a charge of 0 the defect can capture a hole from the valence-band top, which frees 3.92 eV. The atoms then move, by 1.7 amu^½ Å in mass-weighted distance, and give 1.28 eV to phonons, so the emission peaks at 2.64 eV. Of that relaxation, 0.48 eV is the correction for the cell's size, mostly for the ions' polarisation beyond it. The motion and its forces are only those within the cell. By the forces that set off that motion, the phonons' mean energy is 85 meV, and so the Huang–Rhys factor is 15. That makes the band 0.78 eV wide at half its height in the cold, and 0.81 eV at 300 K. The two states' parabolas cross 1.4 eV up, which is the classical barrier to capture without light. Any error in HSE06's gap passes into these energies. Stiff modes rule the phonons' mean energy, so the Huang–Rhys factor is a lower bound. This isn't the light of a transition within Mo's own d or f shells, which wasn't calculated. In our one test, HSE06 put the emission of C in GaN 0.6 eV too low.", "Where Mo has a partly filled d or f shell, its levels are less sure, since its starting structures and spins come from semilocal functionals, and a hybrid too can misplace such a shell. At a charge of −1 the extra electrons spread widely from each of the search's usual starting structures that settled in PBEsol, whose conduction band lies too low. So three distorted starting structures were relaxed again at a k-point where that band lies 0.44 eV higher. None gave a settled structure with those electrons localised in the gap. A DX centre isn't ruled out.", "The remaining notes are on the crystal's structure and ground state.", "Only estimates put some other structures of this formula higher, so one may still be lower. They rest on stored DFT results in our DFT code's r²SCAN and our DFT code's r²SCAN+rVV10, shifted by a fit to the scale of our DFT code's r²SCAN. Only the shift depends on structures that a learned potential relaxed."]}, "run_times": {"this_property": ["Our DFT code, r²SCAN single point (12 atoms, 4×4×4 k-mesh): 3 s on 4 vCPUs (Intel Xeon 6975P-C).", "Our DFT code, HSE06 single point with band energies (12 atoms, 32 k-points, bands at 1 k-point): 10 s on 16 vCPUs (AMD EPYC 9R45).", "Our DFT code, r²SCAN single point with band energies (12 atoms, 5×5×5 k-mesh, bands at 4 k-points): 7 s on 4 vCPUs (Intel Xeon 6975P-C).", "Our DFT code, r²SCAN DFPT Γ-point phonons, permittivity and Born charges with their ground state (12 atoms, 4×4×4 k-mesh, further k-points of its own for the field's response): 44 s on 4 vCPUs (Intel Xeon).", "pydefect, finite-size charge corrections, 17 runs: 2 to 3 s each on 4 vCPUs (Intel Xeon), summing to 36 s.", "Its runs, timed or not, include those on the perfect crystal, and the semilocal search for the defect's structures."]}}